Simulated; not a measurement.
{"formula": "Pb2EuI6", "space_group": "R-3m", "property": "magnetocrystalline anisotropy and orbital moments", "method": {"name": "r²SCAN with spin–orbit coupling, by second variation with a local stand-in for r²SCAN's exchange–correlation kernel in the spins' response", "program": "dft", "known_error": "On insulators of Gd and Eu in our tests, the results that passed our checks missed the measured anisotropy by up to 0.4 meV for each such atom."}, "notes": ["These values belong to the calculated collinear order, which may well not be the real one, and another order would have others.", "The finest k-mesh has 392 points, with 209 empty bands and a smearing of 0.05 eV.", "An element's sites are numbered as they come in the structure.", "The remaining notes are on the crystal's structure and ground state.", "r²SCAN can make the volume of a compound of divalent Eu 5% too small.", "r²SCAN puts europium's filled 4f states too high, so the real gap may be much wider than r²SCAN's.", "With spin–orbit coupling a gap in r²SCAN+rVV10 is usually too narrow, so it needn't be nearer the real one than the gap without.", "r²SCAN+rVV10 can choose the wrong magnetic order, or give one to a crystal that really has none."], "caution": "Some of these results are doubtful; see the notes after them.", "structure": {"cell": {"a": 4.59, "c": 63.323}, "sites": [["Pb", "6c", 0, 0, 0.4447], ["Eu", "3a", 0, 0, 0], ["I", "6c", 0, 0, 0.0819], ["I", "6c", 0, 0, 0.1926], ["I", "6c", 0, 0, 0.3042]], "relaxed_in": "r²SCAN+rVV10", "starting_structure": "a calculated one, made by putting other elements into a structure from the Materials Project or the Crystallography Open Database and relaxing it with the learned potential PET-OMat"}, "values": {"anisotropy_constant_MJ_per_m3": null}, "ground_state": {"method": "r²SCAN+rVV10", "program": "dft", "energy_above_hull_meV_per_atom": 4, "magnetic_order": "ferromagnetic", "kind_of_order_is_decided_in_this_method": false}, "notes_on_the_results": {"notes": ["None of the figures below is given as a value, since in r²SCAN Eu's f shell has an orbital moment of 0.54 μB against its spin, so it isn't just half filled, and semilocal functionals misjudge f levels that lie so near the Fermi level.", "Spin–orbit coupling is added to the collinear state by second variation. In r²SCAN the spin moments within atomic spheres are Eu 6.93, I3 −0.03 μB. The net spin moment gives μ₀M = 0.21 T. Without spin–orbit coupling, and on a rough k-mesh, the gap is about 0.5 eV.", "The spins come out lying in the plane at right angles to c. Along c they cost 0.95 meV per magnetic atom more, so K = −0.395 MJ/m³, to within about 0.318 from the k-points and their smearing.", "Orbital moments within atomic spheres, in second variation, with the spins along c and then along a, and positive where parallel to the atom's spin: Eu −0.531 and −0.544; I3 0.002 and 0.002 μB.", "Nor is the anisotropy settled, since in the self-consistent runs with spin–orbit coupling it has next to no gap.", "The remaining notes are on the crystal's structure and ground state.", "The magnetic order is undecided, since the lowest states are too close to rank with confidence."]}, "run_times": {"this_property": ["r²SCAN single point with force-theorem magnetic anisotropy (9 atoms, 49 k-points, spin-polarised): 2.3 min on 4 vCPUs (Intel Xeon).", "r²SCAN single point with force-theorem magnetic anisotropy (9 atoms, 49 k-points, 392-point k-mesh for the non-self-consistent bands, spin-polarised): 2.2 min on 16 vCPUs (Intel Xeon).", "pymatgen, Ewald sums of magnetic dipoles: 1 s on 4 vCPUs (AMD EPYC).", "r²SCAN+SOC single point (9 atoms, 392 k-points): 4.5 min on 16 vCPUs (Intel Xeon).", "Together these used 1.9 vCPU-hours."]}}